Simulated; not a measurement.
{"material": "amorphous Sr₀.₆Ti₀.₄O₁.₀₂N₀.₂₅ on 4H-SiC", "family": "amorphous insulators on GaN and silicon carbide", "design": {"channel": "4H-SiC", "host": "Sr", "guest": "Ti", "share": 0.4, "nitrogen": 0.2}, "what": "one periodic stack of amorphous Sr₀.₆Ti₀.₄O₁.₀₂N₀.₂₅ and 4H-SiC(0001), with two interfaces", "formula": "Sr27Ti18C120H24N14O54Si120", "method": "Quenched from the melt with the learned potential PET-MAD, and partly relaxed in r²SCAN with the channel's inner planes held. The barriers use this stack's line-up, HSE06 edges for the channel, and dielectric-dependent PBE0 edges for the vibrating glass. The channel is two mirrored halves, whose backs are capped with hydrogen and face each other across a gap.", "check_against_measurements": {"summary": "Barriers for holes were compared with 18 photoemission values from three groups, mostly of simple oxides on GaN. A change of insulator within one group's values was 0.63 eV off, against 1.03 eV for predicting no change, but among the metal oxides alone it was hardly better than predicting no change. Barriers for electrons failed the same check (1.6 eV off, no better than no change), and oxynitrides, the interface's own dipole and the other properties are unchecked.", "properties": {"barrier for holes": {"bar": "missed, with an error in a change of 0.63 eV, where 0.5 was allowed and predicting no change gives 1.03", "least_change_taken_as_resolved": "0.65 eV"}}, "failed": {"barrier for electrons": "an error in a change of 1.63 eV, against a bar of 0.50 and 1.60 for predicting no change"}}, "known_limit": "Against 12 measured cases on GaN and SiC, ten of this method's conduction edges were within about 0.8 eV, as often high as low. MgO's was about 3 eV too low, and that of an oxide of Al and Ti 1.5 eV too high. So a change in the barrier for electrons between insulators was no better than predicting none.", "caveats": ["By our own rule, a cell is partly crystallised if its cations' strongest Bragg peak is over half a perfect crystal's. Glassy ones have 0.15 to 0.4 of it, and some lie between.", "The hybrid's gaps of these glasses can miss those of real films by about 2 eV either way. Silica's is 9.9 eV against a measured 8.9 (Afanas'ev and Stesmans, 2000), and MgO's barriers on GaN are 2.3 eV for holes and 0.1 for electrons, against a measured 1.2 and 2.8 (Supardan and colleagues, 2019)."], "quench_ps": 13.8, "partly_crystallised": false, "strongest_bragg_peak_of_the_cations": 0.181, "barriers_ev": {"electrons": 0.963, "holes": 0.624}, "r2scan_gap_at_one_k_point_ev": 0.916, "largest_force_left_ev_angstrom": 0.106, "structure_from_learned_potential": {"lattice_angstrom": [[9.228, 5.328, 0.0], [-9.228, 5.328, 0.0], [0.0, 0.0, 48.416]], "sites_fractional": [["Si", 0.9966, 0.4972, 0.5666], ["Si", 0.1657, 0.8395, 0.5571], ["Si", 0.0019, 0.0088, 0.5658], ["Si", 0.1667, 0.3385, 0.5664], ["Si", 0.3375, 0.6672, 0.566], ["Si", 0.3316, 0.1748, 0.5672], ["Si", 0.5016, 0.5028, 0.5677], ["Si", 0.6659, 0.8415, 0.5675], ["Si", 0.4832, 0.99, 0.5667], ["Si", 0.6599, 0.3324, 0.5681], ["Si", 0.8413, 0.668, 0.5678], ["Si", 0.8331, 0.1704, 0.5658], ["C", 0.1664, 0.6694, 0.5541], ["C", 0.3306, 0.0078, 0.5519], ["C", 0.1671, 0.1725, 0.5529], ["C", 0.3351, 0.5015, 0.553], ["C", 0.4977, 0.8335, 0.5526], ["C", 0.4991, 0.3366, 0.5535], ["C", 0.6706, 0.671, 0.5555], ["C", 0.8338, 0.0043, 0.553], ["C", 0.6593, 0.1631, 0.5551], ["C", 0.8307, 0.4974, 0.554], ["C", 0.9982, 0.8383, 0.5522], ["C", 1.0, 0.3357, 0.5525], ["Si", 0.1667, 0.6662, 0.5136], ["Si", 0.3339, 0.0027, 0.513], ["Si", 0.167, 0.1683, 0.5141], ["Si", 0.3343, 0.5, 0.5142], ["Si", 0.5003, 0.8332, 0.5141], ["Si", 0.4999, 0.3344, 0.5145], ["Si", 0.667, 0.667, 0.5153], ["Si", 0.8333, 0.001, 0.5142], ["Si", 0.6653, 0.1659, 0.515], ["Si", 0.8317, 0.4985, 0.5147], ["Si", 0.9986, 0.8343, 0.513], ["Si", 0.9997, 0.3332, 0.5139], ["C", 0.1667, 0.5, 0.5011], ["C", 0.3333, 0.8333, 0.5011], ["C", 0.1667, 1.0, 0.5011], ["C", 0.3333, 0.3333, 0.5011], ["C", 0.5, 0.6667, 0.5011], ["C", 0.5, 0.1667, 0.5011], ["C", 0.6667, 0.5, 0.5011], ["C", 0.8333, 0.8333, 0.5011], ["C", 0.6667, 1.0, 0.5011], ["C", 0.8333, 0.3333, 0.5011], ["C", 0.0, 0.6667, 0.5011], ["C", 0.0, 0.1667, 0.5011], ["Si", 0.1667, 0.5, 0.462], ["Si", 0.3333, 0.8333, 0.462], ["Si", 0.1667, 1.0, 0.462], ["Si", 0.3333, 0.3333, 0.462], ["Si", 0.5, 0.6667, 0.462], ["Si", 0.5, 0.1667, 0.462], ["Si", 0.6667, 0.5, 0.462], ["Si", 0.8333, 0.8333, 0.462], ["Si", 0.6667, 1.0, 0.462], ["Si", 0.8333, 0.3333, 0.462], ["Si", 0.0, 0.6667, 0.462], ["Si", 0.0, 0.1667, 0.462], ["C", 0.1667, 0.6667, 0.449], ["C", 0.3333, 0.0, 0.449], ["C", 0.1667, 0.1667, 0.449], ["C", 0.3333, 0.5, 0.449], ["C", 0.5, 0.8333, 0.449], ["C", 0.5, 0.3333, 0.449], ["C", 0.6667, 0.6667, 0.449], ["C", 0.8333, 0.0, 0.449], ["C", 0.6667, 0.1667, 0.449], ["C", 0.8333, 0.5, 0.449], ["C", 0.0, 0.8333, 0.449], ["C", 0.0, 0.3333, 0.449], ["Si", 0.1667, 0.6667, 0.41], ["Si", 0.3333, 0.0, 0.41], ["Si", 0.1667, 0.1667, 0.41], ["Si", 0.3333, 0.5, 0.41], ["Si", 0.5, 0.8333, 0.41], ["Si", 0.5, 0.3333, 0.41], ["Si", 0.6667, 0.6667, 0.41], ["Si", 0.8333, 0.0, 0.41], ["Si", 0.6667, 0.1667, 0.41], ["Si", 0.8333, 0.5, 0.41], ["Si", 0.0, 0.8333, 0.41], ["Si", 0.0, 0.3333, 0.41], ["C", 1.0, 0.5, 0.3971], ["C", 0.1667, 0.8333, 0.3971], ["C", 0.0, 0.0, 0.3971], ["C", 0.1667, 0.3333, 0.3971], ["C", 0.3333, 0.6667, 0.3971], ["C", 0.3333, 0.1667, 0.3971], ["C", 0.5, 0.5, 0.3971], ["C", 0.6667, 0.8333, 0.3971], ["C", 0.5, 1.0, 0.3971], ["C", 0.6667, 0.3333, 0.3971], ["C", 0.8333, 0.6667, 0.3971], ["C", 0.8333, 0.1667, 0.3971], ["Si", 1.0, 0.5, 0.358], ["Si", 0.1667, 0.8333, 0.358], ["Si", 0.0, 0.0, 0.358], ["Si", 0.1667, 0.3333, 0.358], ["Si", 0.3333, 0.6667, 0.358], ["Si", 0.3333, 0.1667, 0.358], ["Si", 0.5, 0.5, 0.358], ["Si", 0.6667, 0.8333, 0.358], ["Si", 0.5, 1.0, 0.358], ["Si", 0.6667, 0.3333, 0.358], ["Si", 0.8333, 0.6667, 0.358], ["Si", 0.8333, 0.1667, 0.358], ["C", 0.1667, 0.6667, 0.345], ["C", 0.3333, 0.0, 0.345], ["C", 0.1667, 0.1667, 0.345], ["C", 0.3333, 0.5, 0.345], ["C", 0.5, 0.8333, 0.345], ["C", 0.5, 0.3333, 0.345], ["C", 0.6667, 0.6667, 0.345], ["C", 0.8333, 0.0, 0.345], ["C", 0.6667, 0.1667, 0.345], ["C", 0.8333, 0.5, 0.345], ["C", 0.0, 0.8333, 0.345], ["C", 0.0, 0.3333, 0.345], ["H", 0.1667, 0.6667, 0.3229], ["H", 0.3333, 0.0, 0.3229], ["H", 0.1667, 0.1667, 0.3229], ["H", 0.3333, 0.5, 0.3229], ["H", 0.5, 0.8333, 0.3229], ["H", 0.5, 0.3333, 0.3229], ["H", 0.6667, 0.6667, 0.3229], ["H", 0.8333, 0.0, 0.3229], ["H", 0.6667, 0.1667, 0.3229], ["H", 0.8333, 0.5, 0.3229], ["H", 0.0, 0.8333, 0.3229], ["H", 0.0, 0.3333, 0.3229], ["Si", 0.0014, 0.5011, 0.0097], ["Si", 0.1623, 0.8277, 0.9978], ["Si", 0.9993, 0.0026, 0.9981], ["Si", 0.1713, 0.3382, 0.9992], ["Si", 0.3358, 0.6675, 0.0007], ["Si", 0.339, 0.1684, 0.9976], ["Si", 0.5, 0.5007, 0.9972], ["Si", 0.6697, 0.8395, 0.9999], ["Si", 0.4988, 0.9991, 0.9976], ["Si", 0.6665, 0.3352, 0.9966], ["Si", 0.8332, 0.6714, 0.0062], ["Si", 0.8341, 0.1705, 0.9989], ["C", 0.1692, 0.6684, 0.0137], ["C", 0.3299, 0.9962, 0.0113], ["C", 0.1689, 0.1684, 0.0115], ["C", 0.3361, 0.502, 0.0131], ["C", 0.5006, 0.8349, 0.0131], ["C", 0.5036, 0.3369, 0.0117], ["C", 0.6656, 0.6683, 0.0129], ["C", 0.8353, 0.0042, 0.0133], ["C", 0.6658, 0.1695, 0.0116], ["C", 0.8328, 0.5021, 0.0125], ["C", 0.002, 0.8361, 0.0127], ["C", 0.0016, 0.3344, 0.0137], ["Si", 0.1687, 0.6682, 0.053], ["Si", 0.3329, 0.9996, 0.0508], ["Si", 0.1675, 0.1671, 0.051], ["Si", 0.3344, 0.4999, 0.0518], ["Si", 0.5006, 0.8343, 0.0518], ["Si", 0.5, 0.3333, 0.0509], ["Si", 0.6657, 0.6669, 0.0524], ["Si", 0.8335, 0.001, 0.0517], ["Si", 0.6653, 0.1664, 0.0509], ["Si", 0.8318, 0.4993, 0.0532], ["Si", 0.0013, 0.8354, 0.0523], ["Si", 0.0004, 0.3322, 0.0529], ["C", 0.1667, 0.5, 0.0649], ["C", 0.3333, 0.8333, 0.0649], ["C", 0.1667, 1.0, 0.0649], ["C", 0.3333, 0.3333, 0.0649], ["C", 0.5, 0.6667, 0.0649], ["C", 0.5, 0.1667, 0.0649], ["C", 0.6667, 0.5, 0.0649], ["C", 0.8333, 0.8333, 0.0649], ["C", 0.6667, 1.0, 0.0649], ["C", 0.8333, 0.3333, 0.0649], ["C", 0.0, 0.6667, 0.0649], ["C", 0.0, 0.1667, 0.0649], ["Si", 0.1667, 0.5, 0.104], ["Si", 0.3333, 0.8333, 0.104], ["Si", 0.1667, 1.0, 0.104], ["Si", 0.3333, 0.3333, 0.104], ["Si", 0.5, 0.6667, 0.104], ["Si", 0.5, 0.1667, 0.104], ["Si", 0.6667, 0.5, 0.104], ["Si", 0.8333, 0.8333, 0.104], ["Si", 0.6667, 1.0, 0.104], ["Si", 0.8333, 0.3333, 0.104], ["Si", 0.0, 0.6667, 0.104], ["Si", 0.0, 0.1667, 0.104], ["C", 0.1667, 0.6667, 0.117], ["C", 0.3333, 0.0, 0.117], ["C", 0.1667, 0.1667, 0.117], ["C", 0.3333, 0.5, 0.117], ["C", 0.5, 0.8333, 0.117], ["C", 0.5, 0.3333, 0.117], ["C", 0.6667, 0.6667, 0.117], ["C", 0.8333, 0.0, 0.117], ["C", 0.6667, 0.1667, 0.117], ["C", 0.8333, 0.5, 0.117], ["C", 0.0, 0.8333, 0.117], ["C", 0.0, 0.3333, 0.117], ["Si", 0.1667, 0.6667, 0.156], ["Si", 0.3333, 0.0, 0.156], ["Si", 0.1667, 0.1667, 0.156], ["Si", 0.3333, 0.5, 0.156], ["Si", 0.5, 0.8333, 0.156], ["Si", 0.5, 0.3333, 0.156], ["Si", 0.6667, 0.6667, 0.156], ["Si", 0.8333, 0.0, 0.156], ["Si", 0.6667, 0.1667, 0.156], ["Si", 0.8333, 0.5, 0.156], ["Si", 0.0, 0.8333, 0.156], ["Si", 0.0, 0.3333, 0.156], ["C", 1.0, 0.5, 0.1689], ["C", 0.1667, 0.8333, 0.1689], ["C", 0.0, 0.0, 0.1689], ["C", 0.1667, 0.3333, 0.1689], ["C", 0.3333, 0.6667, 0.1689], ["C", 0.3333, 0.1667, 0.1689], ["C", 0.5, 0.5, 0.1689], ["C", 0.6667, 0.8333, 0.1689], ["C", 0.5, 1.0, 0.1689], ["C", 0.6667, 0.3333, 0.1689], ["C", 0.8333, 0.6667, 0.1689], ["C", 0.8333, 0.1667, 0.1689], ["Si", 1.0, 0.5, 0.208], ["Si", 0.1667, 0.8333, 0.208], ["Si", 0.0, 0.0, 0.208], ["Si", 0.1667, 0.3333, 0.208], ["Si", 0.3333, 0.6667, 0.208], ["Si", 0.3333, 0.1667, 0.208], ["Si", 0.5, 0.5, 0.208], ["Si", 0.6667, 0.8333, 0.208], ["Si", 0.5, 1.0, 0.208], ["Si", 0.6667, 0.3333, 0.208], ["Si", 0.8333, 0.6667, 0.208], ["Si", 0.8333, 0.1667, 0.208], ["C", 0.1667, 0.6667, 0.221], ["C", 0.3333, 0.0, 0.221], ["C", 0.1667, 0.1667, 0.221], ["C", 0.3333, 0.5, 0.221], ["C", 0.5, 0.8333, 0.221], ["C", 0.5, 0.3333, 0.221], ["C", 0.6667, 0.6667, 0.221], ["C", 0.8333, 0.0, 0.221], ["C", 0.6667, 0.1667, 0.221], ["C", 0.8333, 0.5, 0.221], ["C", 0.0, 0.8333, 0.221], ["C", 0.0, 0.3333, 0.221], ["H", 0.1667, 0.6667, 0.2431], ["H", 0.3333, 0.0, 0.2431], ["H", 0.1667, 0.1667, 0.2431], ["H", 0.3333, 0.5, 0.2431], ["H", 0.5, 0.8333, 0.2431], ["H", 0.5, 0.3333, 0.2431], ["H", 0.6667, 0.6667, 0.2431], ["H", 0.8333, 0.0, 0.2431], ["H", 0.6667, 0.1667, 0.2431], ["H", 0.8333, 0.5, 0.2431], ["H", 0.0, 0.8333, 0.2431], ["H", 0.0, 0.3333, 0.2431], ["Ti", 0.8339, 0.0149, 0.9496], ["Ti", 0.324, 0.3264, 0.6845], ["O", 0.6387, 0.3296, 0.6018], ["O", 0.1826, 0.7628, 0.7525], ["Sr", 0.5431, 0.3932, 0.9244], ["O", 0.4948, 0.4974, 0.6022], ["O", 0.5866, 0.3913, 0.7999], ["O", 0.756, 0.3959, 0.7591], ["Sr", 0.9502, 0.7791, 0.9337], ["Sr", 0.1614, 0.7276, 0.6213], ["Sr", 0.5175, 0.6543, 0.8115], ["O", 0.7913, 0.7963, 0.6761], ["Ti", 0.996, 0.337, 0.6836], ["Sr", 0.2646, 0.512, 0.7337], ["Sr", 0.041, 0.6978, 0.7116], ["N", 0.9852, 0.9873, 0.9633], ["N", 0.2954, 0.145, 0.695], ["O", 0.3848, 0.1009, 0.7901], ["Ti", 0.302, 0.0416, 0.6642], ["O", 0.5142, 0.1643, 0.7407], ["O", 0.4946, 0.1808, 0.651], ["O", 0.8332, 0.0491, 0.9129], ["O", 0.1594, 0.9353, 0.9057], ["O", 0.0393, 0.4714, 0.7104], ["Sr", 0.635, 0.2833, 0.6981], ["O", 0.4869, 0.7141, 0.9139], ["O", 0.8624, 0.8698, 0.8658], ["O", 0.1353, 0.6028, 0.9061], ["Ti", 0.2998, 0.0941, 0.8854], ["N", 0.6698, 0.8425, 0.9648], ["Ti", 0.7543, 0.6704, 0.8698], ["O", 0.8315, 0.187, 0.6984], ["Sr", 0.0028, 0.1373, 0.8713], ["Ti", 0.3223, 0.5019, 0.6242], ["O", 0.7589, 0.6026, 0.9042], ["O", 0.5278, 0.8608, 0.6594], ["O", 0.7253, 0.9789, 0.749], ["N", 0.5039, 0.5223, 0.9625], ["O", 0.2565, 0.0281, 0.8489], ["Sr", 0.8715, 0.2554, 0.7522], ["O", 0.0085, 0.4924, 0.5999], ["Ti", 0.6761, 0.6099, 0.6887], ["Sr", 0.2501, 0.1186, 0.7512], ["Sr", 0.6333, 0.8942, 0.875], ["N", 0.3316, 0.3278, 0.6451], ["N", 0.2783, 0.354, 0.773], ["O", 0.4796, 0.4704, 0.7043], ["Ti", 0.3531, 0.746, 0.6742], ["O", 0.3708, 0.7949, 0.8635], ["O", 0.3325, 0.6512, 0.5995], ["Ti", 0.5138, 0.3479, 0.629], ["Ti", 0.7882, 0.0942, 0.8177], ["O", 0.7615, 0.7447, 0.7822], ["N", 0.2551, 0.5628, 0.6531], ["Sr", 0.4586, 0.9193, 0.7521], ["O", 0.4267, 0.9547, 0.5982], ["O", 0.6549, 0.9045, 0.823], ["O", 0.8031, 0.1572, 0.8528], ["Sr", 0.6678, 0.9153, 0.6995], ["Ti", 0.1732, 0.6742, 0.7846], ["Sr", 0.0636, 0.482, 0.9468], ["Sr", 0.4254, 0.9532, 0.8252], ["O", 0.4753, 0.1361, 0.9015], ["O", 0.6854, 0.7247, 0.7259], ["N", 0.2787, 0.2548, 0.8893], ["O", 0.7792, 0.5457, 0.7045], ["N", 0.0153, 0.1992, 0.6478], ["Ti", 0.802, 0.8602, 0.7518], ["Sr", 0.1846, 0.1833, 0.9382], ["O", 0.0939, 0.7263, 0.8115], ["O", 0.2513, 0.4287, 0.8299], ["O", 0.3652, 0.7465, 0.7903], ["O", 0.8884, 0.6846, 0.5997], ["N", 0.2502, 0.8479, 0.6712], ["Ti", 0.5807, 0.2357, 0.7785], ["Sr", 0.6209, 0.0565, 0.6273], ["O", 0.5719, 0.6225, 0.8589], ["O", 0.1321, 0.7838, 0.9654], ["O", 0.844, 0.1904, 0.5998], ["O", 0.0131, 0.0196, 0.5992], ["Sr", 0.0144, 0.0364, 0.6896], ["N", 0.8526, 0.1849, 0.9644], ["Ti", 0.1466, 0.1705, 0.6258], ["O", 0.8545, 0.6245, 0.8459], ["Sr", 0.8409, 0.463, 0.8104], ["O", 0.4952, 0.992, 0.9644], ["N", 0.689, 0.1683, 0.796], ["O", 0.0731, 0.4681, 0.7815], ["Sr", 0.3189, 0.5536, 0.8778], ["O", 0.4057, 0.7509, 0.7108], ["Sr", 0.3656, 0.2688, 0.8253], ["Ti", 0.1461, 0.3457, 0.7983], ["O", 0.155, 0.3068, 0.6994], ["O", 0.3568, 0.1772, 0.9647], ["Sr", 0.8161, 0.8139, 0.6272], ["O", 0.6262, 0.495, 0.6547], ["N", 0.9859, 0.1483, 0.8061], ["O", 0.1315, 0.0045, 0.6467], ["O", 0.3296, 0.1862, 0.6007], ["Sr", 0.961, 0.8711, 0.8178], ["Sr", 0.1199, 0.741, 0.8671], ["Sr", 0.6605, 0.1644, 0.9331], ["O", 0.9215, 0.3886, 0.6536], ["Sr", 0.3195, 0.8475, 0.9275], ["O", 0.3303, 0.6697, 0.9666], ["Sr", 0.6151, 0.5094, 0.7538], ["Ti", 0.9865, 0.3267, 0.6234], ["N", 0.163, 0.3438, 0.6025], ["Ti", 0.5022, 0.6848, 0.9495], ["O", 0.6887, 0.3574, 0.9635], ["O", 0.6665, 0.866, 0.6001], ["O", 0.9865, 0.9432, 0.7377], ["O", 0.1688, 0.3541, 0.9664]]}, "structure_after_r2scan": {"lattice_angstrom": [[9.228, 5.328, 0.0], [-9.228, 5.328, 0.0], [0.0, 0.0, 48.416]], "sites_fractional": [["Si", 0.9951, 0.4925, 0.5668], ["Si", 0.1658, 0.8363, 0.5575], ["Si", 0.0019, 0.0049, 0.5653], ["Si", 0.1659, 0.3338, 0.5663], ["Si", 0.3373, 0.6638, 0.5664], ["Si", 0.3323, 0.1708, 0.5667], ["Si", 0.5017, 0.4998, 0.5678], ["Si", 0.6662, 0.8371, 0.5673], ["Si", 0.4838, 0.9871, 0.5666], ["Si", 0.6603, 0.3295, 0.5675], ["Si", 0.8414, 0.6649, 0.5676], ["Si", 0.8322, 0.1665, 0.5657], ["C", 0.1657, 0.6659, 0.5545], ["C", 0.3307, 0.0041, 0.5517], ["C", 0.1673, 0.1691, 0.5527], ["C", 0.3345, 0.4984, 0.5532], ["C", 0.4979, 0.8302, 0.5527], ["C", 0.4993, 0.3341, 0.5532], ["C", 0.6704, 0.6678, 0.5554], ["C", 0.8334, 0.0011, 0.5529], ["C", 0.6596, 0.1607, 0.5548], ["C", 0.8308, 0.4948, 0.5538], ["C", 0.9986, 0.8351, 0.5521], ["C", 0.9993, 0.3322, 0.5525], ["Si", 0.1665, 0.6658, 0.5136], ["Si", 0.3336, 0.002, 0.5129], ["Si", 0.1671, 0.1679, 0.5141], ["Si", 0.3344, 0.4995, 0.5144], ["Si", 0.5003, 0.8325, 0.5142], ["Si", 0.4998, 0.334, 0.5145], ["Si", 0.667, 0.6663, 0.5153], ["Si", 0.8332, 0.0005, 0.5142], ["Si", 0.6652, 0.1652, 0.515], ["Si", 0.8318, 0.498, 0.5147], ["Si", 0.999, 0.8339, 0.513], ["Si", 0.9995, 0.3326, 0.514], ["C", 0.1667, 0.5, 0.5011], ["C", 0.3333, 0.8333, 0.5011], ["C", 0.1667, 1.0, 0.5011], ["C", 0.3333, 0.3333, 0.5011], ["C", 0.5, 0.6667, 0.5011], ["C", 0.5, 0.1667, 0.5011], ["C", 0.6667, 0.5, 0.5011], ["C", 0.8333, 0.8333, 0.5011], ["C", 0.6667, 1.0, 0.5011], ["C", 0.8333, 0.3333, 0.5011], ["C", 0.0, 0.6667, 0.5011], ["C", 0.0, 0.1667, 0.5011], ["Si", 0.1667, 0.5, 0.462], ["Si", 0.3333, 0.8333, 0.462], ["Si", 0.1667, 1.0, 0.462], ["Si", 0.3333, 0.3333, 0.462], ["Si", 0.5, 0.6667, 0.462], ["Si", 0.5, 0.1667, 0.462], ["Si", 0.6667, 0.5, 0.462], ["Si", 0.8333, 0.8333, 0.462], ["Si", 0.6667, 1.0, 0.462], ["Si", 0.8333, 0.3333, 0.462], ["Si", 0.0, 0.6667, 0.462], ["Si", 0.0, 0.1667, 0.462], ["C", 0.1667, 0.6667, 0.449], ["C", 0.3333, 0.0, 0.449], ["C", 0.1667, 0.1667, 0.449], ["C", 0.3333, 0.5, 0.449], ["C", 0.5, 0.8333, 0.449], ["C", 0.5, 0.3333, 0.449], ["C", 0.6667, 0.6667, 0.449], ["C", 0.8333, 0.0, 0.449], ["C", 0.6667, 0.1667, 0.449], ["C", 0.8333, 0.5, 0.449], ["C", 0.0, 0.8333, 0.449], ["C", 0.0, 0.3333, 0.449], ["Si", 0.1667, 0.6667, 0.41], ["Si", 0.3333, 0.0, 0.41], ["Si", 0.1667, 0.1667, 0.41], ["Si", 0.3333, 0.5, 0.41], ["Si", 0.5, 0.8333, 0.41], ["Si", 0.5, 0.3333, 0.41], ["Si", 0.6667, 0.6667, 0.41], ["Si", 0.8333, 0.0, 0.41], ["Si", 0.6667, 0.1667, 0.41], ["Si", 0.8333, 0.5, 0.41], ["Si", 0.0, 0.8333, 0.41], ["Si", 0.0, 0.3333, 0.41], ["C", 1.0, 0.5, 0.3971], ["C", 0.1667, 0.8333, 0.3971], ["C", 0.0, 0.0, 0.3971], ["C", 0.1667, 0.3333, 0.3971], ["C", 0.3333, 0.6667, 0.3971], ["C", 0.3333, 0.1667, 0.3971], ["C", 0.5, 0.5, 0.3971], ["C", 0.6667, 0.8333, 0.3971], ["C", 0.5, 1.0, 0.3971], ["C", 0.6667, 0.3333, 0.3971], ["C", 0.8333, 0.6667, 0.3971], ["C", 0.8333, 0.1667, 0.3971], ["Si", 1.0, 0.5, 0.358], ["Si", 0.1667, 0.8333, 0.358], ["Si", 0.0, 0.0, 0.358], ["Si", 0.1667, 0.3333, 0.358], ["Si", 0.3333, 0.6667, 0.358], ["Si", 0.3333, 0.1667, 0.358], ["Si", 0.5, 0.5, 0.358], ["Si", 0.6667, 0.8333, 0.358], ["Si", 0.5, 1.0, 0.358], ["Si", 0.6667, 0.3333, 0.358], ["Si", 0.8333, 0.6667, 0.358], ["Si", 0.8333, 0.1667, 0.358], ["C", 0.1667, 0.6667, 0.345], ["C", 0.3333, 0.0, 0.345], ["C", 0.1667, 0.1667, 0.345], ["C", 0.3333, 0.5, 0.345], ["C", 0.5, 0.8333, 0.345], ["C", 0.5, 0.3333, 0.345], ["C", 0.6667, 0.6667, 0.345], ["C", 0.8333, 0.0, 0.345], ["C", 0.6667, 0.1667, 0.345], ["C", 0.8333, 0.5, 0.345], ["C", 0.0, 0.8333, 0.345], ["C", 0.0, 0.3333, 0.345], ["H", 0.1667, 0.6667, 0.3229], ["H", 0.3333, 0.0, 0.3229], ["H", 0.1667, 0.1667, 0.3229], ["H", 0.3333, 0.5, 0.3229], ["H", 0.5, 0.8333, 0.3229], ["H", 0.5, 0.3333, 0.3229], ["H", 0.6667, 0.6667, 0.3229], ["H", 0.8333, 0.0, 0.3229], ["H", 0.6667, 0.1667, 0.3229], ["H", 0.8333, 0.5, 0.3229], ["H", 0.0, 0.8333, 0.3229], ["H", 0.0, 0.3333, 0.3229], ["Si", 0.0008, 0.4993, 0.0093], ["Si", 0.1593, 0.8247, 0.9975], ["Si", 0.9993, 0.9993, 0.9988], ["Si", 0.1709, 0.338, 0.9989], ["Si", 0.3371, 0.6669, 0.0002], ["Si", 0.3364, 0.1668, 0.9972], ["Si", 0.4993, 0.4977, 0.9987], ["Si", 0.667, 0.8359, 0.9998], ["Si", 0.5004, 0.0003, 0.9978], ["Si", 0.6656, 0.333, 0.9975], ["Si", 0.8332, 0.6703, 0.0074], ["Si", 0.8342, 0.1675, 0.9986], ["C", 0.1689, 0.6666, 0.0132], ["C", 0.329, 0.9949, 0.0108], ["C", 0.1679, 0.1678, 0.0115], ["C", 0.3354, 0.5011, 0.0134], ["C", 0.5002, 0.8344, 0.013], ["C", 0.5017, 0.333, 0.0122], ["C", 0.6656, 0.6667, 0.0133], ["C", 0.834, 0.0009, 0.0132], ["C", 0.6672, 0.1685, 0.0119], ["C", 0.8324, 0.5007, 0.0131], ["C", 0.0019, 0.8341, 0.0133], ["C", 0.0005, 0.3327, 0.0135], ["Si", 0.1688, 0.6677, 0.0528], ["Si", 0.3323, 0.9991, 0.0505], ["Si", 0.1675, 0.1673, 0.0508], ["Si", 0.3341, 0.4995, 0.0517], ["Si", 0.5005, 0.8341, 0.0516], ["Si", 0.4993, 0.332, 0.051], ["Si", 0.6658, 0.667, 0.0526], ["Si", 0.8328, 0.0004, 0.0516], ["Si", 0.6654, 0.1659, 0.0509], ["Si", 0.8317, 0.499, 0.0535], ["Si", 0.0013, 0.835, 0.0526], ["Si", 0.0003, 0.3321, 0.0527], ["C", 0.1667, 0.5, 0.0649], ["C", 0.3333, 0.8333, 0.0649], ["C", 0.1667, 1.0, 0.0649], ["C", 0.3333, 0.3333, 0.0649], ["C", 0.5, 0.6667, 0.0649], ["C", 0.5, 0.1667, 0.0649], ["C", 0.6667, 0.5, 0.0649], ["C", 0.8333, 0.8333, 0.0649], ["C", 0.6667, 1.0, 0.0649], ["C", 0.8333, 0.3333, 0.0649], ["C", 0.0, 0.6667, 0.0649], ["C", 0.0, 0.1667, 0.0649], ["Si", 0.1667, 0.5, 0.104], ["Si", 0.3333, 0.8333, 0.104], ["Si", 0.1667, 1.0, 0.104], ["Si", 0.3333, 0.3333, 0.104], ["Si", 0.5, 0.6667, 0.104], ["Si", 0.5, 0.1667, 0.104], ["Si", 0.6667, 0.5, 0.104], ["Si", 0.8333, 0.8333, 0.104], ["Si", 0.6667, 1.0, 0.104], ["Si", 0.8333, 0.3333, 0.104], ["Si", 0.0, 0.6667, 0.104], ["Si", 0.0, 0.1667, 0.104], ["C", 0.1667, 0.6667, 0.117], ["C", 0.3333, 0.0, 0.117], ["C", 0.1667, 0.1667, 0.117], ["C", 0.3333, 0.5, 0.117], ["C", 0.5, 0.8333, 0.117], ["C", 0.5, 0.3333, 0.117], ["C", 0.6667, 0.6667, 0.117], ["C", 0.8333, 0.0, 0.117], ["C", 0.6667, 0.1667, 0.117], ["C", 0.8333, 0.5, 0.117], ["C", 0.0, 0.8333, 0.117], ["C", 0.0, 0.3333, 0.117], ["Si", 0.1667, 0.6667, 0.156], ["Si", 0.3333, 0.0, 0.156], ["Si", 0.1667, 0.1667, 0.156], ["Si", 0.3333, 0.5, 0.156], ["Si", 0.5, 0.8333, 0.156], ["Si", 0.5, 0.3333, 0.156], ["Si", 0.6667, 0.6667, 0.156], ["Si", 0.8333, 0.0, 0.156], ["Si", 0.6667, 0.1667, 0.156], ["Si", 0.8333, 0.5, 0.156], ["Si", 0.0, 0.8333, 0.156], ["Si", 0.0, 0.3333, 0.156], ["C", 1.0, 0.5, 0.1689], ["C", 0.1667, 0.8333, 0.1689], ["C", 0.0, 0.0, 0.1689], ["C", 0.1667, 0.3333, 0.1689], ["C", 0.3333, 0.6667, 0.1689], ["C", 0.3333, 0.1667, 0.1689], ["C", 0.5, 0.5, 0.1689], ["C", 0.6667, 0.8333, 0.1689], ["C", 0.5, 1.0, 0.1689], ["C", 0.6667, 0.3333, 0.1689], ["C", 0.8333, 0.6667, 0.1689], ["C", 0.8333, 0.1667, 0.1689], ["Si", 1.0, 0.5, 0.208], ["Si", 0.1667, 0.8333, 0.208], ["Si", 0.0, 0.0, 0.208], ["Si", 0.1667, 0.3333, 0.208], ["Si", 0.3333, 0.6667, 0.208], ["Si", 0.3333, 0.1667, 0.208], ["Si", 0.5, 0.5, 0.208], ["Si", 0.6667, 0.8333, 0.208], ["Si", 0.5, 1.0, 0.208], ["Si", 0.6667, 0.3333, 0.208], ["Si", 0.8333, 0.6667, 0.208], ["Si", 0.8333, 0.1667, 0.208], ["C", 0.1667, 0.6667, 0.221], ["C", 0.3333, 0.0, 0.221], ["C", 0.1667, 0.1667, 0.221], ["C", 0.3333, 0.5, 0.221], ["C", 0.5, 0.8333, 0.221], ["C", 0.5, 0.3333, 0.221], ["C", 0.6667, 0.6667, 0.221], ["C", 0.8333, 0.0, 0.221], ["C", 0.6667, 0.1667, 0.221], ["C", 0.8333, 0.5, 0.221], ["C", 0.0, 0.8333, 0.221], ["C", 0.0, 0.3333, 0.221], ["H", 0.1667, 0.6667, 0.2431], ["H", 0.3333, 0.0, 0.2431], ["H", 0.1667, 0.1667, 0.2431], ["H", 0.3333, 0.5, 0.2431], ["H", 0.5, 0.8333, 0.2431], ["H", 0.5, 0.3333, 0.2431], ["H", 0.6667, 0.6667, 0.2431], ["H", 0.8333, 0.0, 0.2431], ["H", 0.6667, 0.1667, 0.2431], ["H", 0.8333, 0.5, 0.2431], ["H", 0.0, 0.8333, 0.2431], ["H", 0.0, 0.3333, 0.2431], ["Ti", 0.836, 0.0016, 0.9505], ["Ti", 0.3312, 0.3072, 0.6837], ["O", 0.6404, 0.3251, 0.6012], ["O", 0.1986, 0.7294, 0.7527], ["Sr", 0.5353, 0.387, 0.9252], ["O", 0.4947, 0.4914, 0.6022], ["O", 0.5998, 0.3503, 0.7997], ["O", 0.7789, 0.3713, 0.7609], ["Sr", 0.9426, 0.7878, 0.9266], ["Sr", 0.1564, 0.7121, 0.622], ["Sr", 0.5249, 0.6216, 0.8125], ["O", 0.7929, 0.7651, 0.6757], ["Ti", 0.9982, 0.3085, 0.683], ["Sr", 0.2728, 0.4851, 0.7332], ["Sr", 0.039, 0.6666, 0.7142], ["N", 0.9856, 0.9758, 0.9643], ["N", 0.3043, 0.1256, 0.6943], ["O", 0.4048, 0.0627, 0.7871], ["Ti", 0.303, 0.0201, 0.6635], ["O", 0.5459, 0.1423, 0.7385], ["O", 0.491, 0.1563, 0.6486], ["O", 0.8636, 0.0164, 0.9136], ["O", 0.1688, 0.9232, 0.9044], ["O", 0.0398, 0.4378, 0.7109], ["Sr", 0.6513, 0.2559, 0.6936], ["O", 0.515, 0.6602, 0.9128], ["O", 0.8783, 0.8188, 0.8718], ["O", 0.1692, 0.6004, 0.9057], ["Ti", 0.3136, 0.084, 0.8861], ["N", 0.6639, 0.8329, 0.9645], ["Ti", 0.7666, 0.6192, 0.8707], ["O", 0.8376, 0.1537, 0.6975], ["Sr", 0.0178, 0.099, 0.8691], ["Ti", 0.3219, 0.4896, 0.6236], ["O", 0.7725, 0.5528, 0.9052], ["O", 0.529, 0.84, 0.6595], ["O", 0.7516, 0.951, 0.7477], ["N", 0.506, 0.5156, 0.9642], ["O", 0.2937, 0.0122, 0.8502], ["Sr", 0.8844, 0.2285, 0.7498], ["O", 0.0047, 0.4811, 0.6002], ["Ti", 0.6764, 0.5789, 0.6887], ["Sr", 0.2663, 0.0833, 0.7492], ["Sr", 0.6525, 0.8512, 0.8746], ["N", 0.3301, 0.3165, 0.6441], ["N", 0.2886, 0.3167, 0.7714], ["O", 0.4783, 0.4528, 0.7045], ["Ti", 0.354, 0.7267, 0.6743], ["O", 0.4006, 0.758, 0.8587], ["O", 0.3292, 0.6433, 0.5998], ["Ti", 0.509, 0.324, 0.6281], ["Ti", 0.8118, 0.0606, 0.8175], ["O", 0.7715, 0.7032, 0.78], ["N", 0.2521, 0.5453, 0.6529], ["Sr", 0.4742, 0.8932, 0.7523], ["O", 0.4292, 0.9519, 0.598], ["O", 0.7125, 0.8658, 0.8227], ["O", 0.8076, 0.111, 0.8531], ["Sr", 0.6695, 0.8824, 0.6994], ["Ti", 0.1918, 0.647, 0.7853], ["Sr", 0.074, 0.4996, 0.9463], ["Sr", 0.4547, 0.9365, 0.8248], ["O", 0.4771, 0.1191, 0.9049], ["O", 0.6887, 0.6912, 0.7253], ["N", 0.2822, 0.2387, 0.8896], ["O", 0.7769, 0.5106, 0.7049], ["N", 0.0151, 0.1824, 0.6472], ["Ti", 0.8152, 0.8224, 0.75], ["Sr", 0.173, 0.1809, 0.9375], ["O", 0.1081, 0.6987, 0.8114], ["O", 0.2782, 0.4069, 0.8277], ["O", 0.3854, 0.7239, 0.7908], ["O", 0.8887, 0.6807, 0.5995], ["N", 0.2483, 0.8264, 0.6718], ["Ti", 0.6028, 0.2048, 0.7774], ["Sr", 0.6218, 0.0328, 0.6273], ["O", 0.5892, 0.582, 0.8589], ["O", 0.1222, 0.776, 0.9652], ["O", 0.8409, 0.1809, 0.5997], ["O", 0.0133, 0.0124, 0.5987], ["Sr", 0.0203, 0.0118, 0.6896], ["N", 0.8559, 0.176, 0.964], ["Ti", 0.1474, 0.159, 0.6251], ["O", 0.8704, 0.5863, 0.8455], ["Sr", 0.8593, 0.4279, 0.81], ["O", 0.5052, 0.002, 0.9647], ["N", 0.705, 0.1285, 0.7952], ["O", 0.0925, 0.4399, 0.7817], ["Sr", 0.3315, 0.5191, 0.8768], ["O", 0.4092, 0.7259, 0.7104], ["Sr", 0.3737, 0.2299, 0.8218], ["Ti", 0.1639, 0.3168, 0.7976], ["O", 0.16, 0.2812, 0.6983], ["O", 0.3484, 0.1752, 0.9643], ["Sr", 0.8228, 0.8125, 0.6272], ["O", 0.6179, 0.4556, 0.6562], ["N", 0.0126, 0.1218, 0.8096], ["O", 0.1358, 0.9905, 0.6457], ["O", 0.3318, 0.178, 0.6003], ["Sr", 0.9431, 0.8207, 0.8177], ["Sr", 0.1536, 0.7288, 0.8655], ["Sr", 0.6766, 0.1787, 0.9336], ["O", 0.913, 0.3616, 0.6546], ["Sr", 0.323, 0.8607, 0.9314], ["O", 0.3346, 0.6706, 0.966], ["Sr", 0.6246, 0.472, 0.7531], ["Ti", 0.9845, 0.314, 0.6233], ["N", 0.1613, 0.333, 0.6025], ["Ti", 0.5016, 0.6684, 0.9489], ["O", 0.691, 0.3577, 0.9646], ["O", 0.6677, 0.8568, 0.6001], ["O", 0.9987, 0.8944, 0.7353], ["O", 0.1689, 0.3575, 0.9662]]}, "definitions": "The barrier for holes is the channel's valence edge less the insulator's, and that for electrons is the insulator's conduction edge less the channel's. By our own rule, the glass's valence edge passes over one filled level for every 20 anions, which in oxides usually puts it 0.2 to 0.7 eV under the highest, and with nitrogen can put it further. Its conduction edge passes over up to as many empty levels that are spread over fewer than ten atoms.", "run_times": ["r²SCAN and HSE06 on the channel's crystal (8 atoms): 8 s on 16 vCPUs (Intel Xeon).", "melt, quench and vibrations of the glass with PET-MAD, 6 runs (102 atoms): 1,226 to 2,129 s each on 4 vCPUs (AMD EPYC, Intel Xeon).", "r²SCAN relaxation of the glass in the DFT code, 6 runs (102 atoms): 245 to 1,221 s each on 16 vCPUs (Intel Xeon).", "levels of the glass in the DFT code, once with HSE06 and twice with dielectric-dependent PBE0, 6 runs (102 atoms): 461 to 1,799 s each on 16 vCPUs (Intel Xeon).", "melt and quench of the insulator on the channel with PET-MAD, 10 runs (281 atoms): 796 to 1,442 s each on 16 vCPUs (AMD EPYC, Intel Xeon).", "r²SCAN relaxation of the stack in the DFT code, 10 runs (377 atoms): 291 to 972 s each on 16 vCPUs (Intel Xeon)."]}